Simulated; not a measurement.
{"formula": "Ta2W2O11", "space_group": "R-3m", "property": "core-level binding energy in X-ray photoemission", "of": {"line": "O 1s"}, "method": {"name": "HSE06 without the valence electrons' spin–orbit coupling, with a core electron taken out of one atom in a supercell of 60 atoms, and the valence electrons relaxed (ΔSCF)", "program": "dft", "known_error": "In our tests without moments, this calculation in HSE06 missed 25 measured lines of B to Ti by 0.45 eV on average, mostly on the low side."}, "notes": ["The hole leaves the supercell charged. The DFT code adds 0.53 eV for its periodic images, with the electrons' permittivity of 3.7 to 4.2 that it gives in r²SCAN.", "Counted from the valence band's top, an energy tells as much of that top as of the atom's charge, and a spectrum that is counted from the Fermi level would lie higher.", "The sites of O are numbered as the structure lists them, and a value without a site is the mean over its atoms.", "The energies are the calculation's own, with no measured line to set their scale. In the supercell, the DFT code's search for a lower state of the electrons was off. Satellites, vibrations and surfaces are left out.", "The remaining notes are on the crystal's structure and ground state.", "In a wide-gap oxide of Ti, V, Nb, Ta, Mo or W, the gap in r²SCAN+rVV10 is typically 0 to 15% below the measured edge of absorption, by our tests.", "With spin–orbit coupling a gap in r²SCAN+rVV10 is usually too narrow, so it needn't be nearer the real one than the gap without."], "values": {"binding_energy_from_the_valence_band_top_eV": 526.69, "binding_energy_from_the_valence_band_top_by_site_eV": {"O1": 526.38, "O2": 526.43, "O3": 526.92}, "counted_from": "the valence band's top"}, "structure": {"cell": {"a": 5.644, "c": 24.981}, "sites": [["Ta", "6c", 0, 0, 0.1271], ["W", "6c", 0, 0, 0.3843], ["O", "6c", 0, 0, 0.3153], ["O", "9d", 0.5, 0, 0.5], ["O", "18h", 0.1611, 0.8389, 0.0754]], "relaxed_in": "r²SCAN+rVV10", "starting_structure": "a calculated one from the Open Quantum Materials Database"}, "ground_state": {"method": "r²SCAN+rVV10", "program": "dft", "energy_above_hull_meV_per_atom": 58, "magnetic_order": "none"}, "notes_on_the_results": {"notes": ["The same calculation in plain r²SCAN gives a mean of 528.06 eV. Part of that difference is the core's own, and alike in all of the element's crystals."]}, "run_times": {"this_property": ["HSE06 single point (15 atoms, 36 k-points): 9 s on 16 vCPUs (AMD EPYC).", "r²SCAN DFPT permittivity and Born charges with their ground state (15 atoms, 49 k-points, further k-points of its own for the field's response): 13 s on 16 vCPUs (AMD EPYC).", "pydefect, image-charge correction: 2 s on 4 vCPUs (AMD EPYC).", "HSE06 ΔSCF core-level binding energy from a ground state and a spin-polarised core-hole run (60 atoms, 9 k-points): 15 min on 16 vCPUs (AMD EPYC).", "HSE06 ΔSCF core-level binding energy from a ground state and a spin-polarised core-hole run, 2 runs (60 atoms, 9 k-points): 11 to 12 min each on 32 vCPUs (AMD EPYC).", "r²SCAN+rVV10 single point (15 atoms, 36 k-points): 6 s on 4 vCPUs (AMD EPYC).", "r²SCAN single point (15 atoms, 36 k-points): 6 s on 4 vCPUs (AMD EPYC).", "r²SCAN ΔSCF core-level binding energy from a ground state and a spin-polarised core-hole run, 3 runs (60 atoms, 9 k-points): 44 to 78 s each on 16 vCPUs (AMD EPYC), summing to 3.0 min.", "Together these used 18 vCPU-hours."]}}